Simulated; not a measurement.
{"formula": "Ag2Ga2TeS3", "space_group": "C2", "property": "phonon spectrum", "method": {"name": "harmonic phonons by finite displacements in r²SCAN", "program": "The DFT code for the forces and phonopy 4.13 for the dynamical matrices, with our own scripts for the force constants, their interpolation and the sums", "known_error": "In our tests of r²SCAN on insulators without moments, the highest optical frequency at Γ, without any longitudinal shift, was typically 1.3% from the measured one (91 crystals) and the entropy at 298 K 1.2% (62), with nine in ten within about 6 and 4%, but one soft polar mode was 30% too low. Those tests had phonopy's usual interpolation, and not this one, which hasn't been tested against measurement. It's least sure for the softest sound waves, which it can make too stiff or too soft, and so for the displacements, above all in layers, chains or molecules."}, "notes": ["The force constants are from frozen waves at 6 distinct wavevectors, on a superlattice that is at least 11 Å across.", "The LO–TO splitting is from Born charges and ε∞ found by perturbation theory with r²SCAN.", "The optical frequencies at Γ are without the shift of the longitudinal modes.", "The sums over the modes are given whether or not the crystal survives to each temperature, and leave out anharmonicity and thermal expansion.", "An instability between the calculated wavevectors could be missed, as could a weak one to a uniform strain.", "The Debye temperature is that of a Debye spectrum with the same mean frequency, and can lie far from the usual one, which rests on the sound waves.", "Wavevectors q are in the reciprocal axes of the conventional cell.", "The values leave out spin–orbit coupling.", "The remaining notes are on the crystal's structure and ground state.", "r²SCAN puts Cu's and Ag's filled d levels too high, so such a compound's gap is typically 0.6 to 1.1 eV too narrow, and can close."], "structure": {"cell": {"a": 12.124, "b": 5.797, "c": 6.044, "beta": 117.53}, "sites": [["Ag", "4c", 0.143, 0, 0.8735], ["Ga", "4c", 0.1292, 0.4557, 0.3928], ["Te", "2a", 0, 0.703, 0], ["S", "2b", 0, 0.2462, 0.5], ["S", "4c", 0.2492, 0.7123, 0.7033]], "relaxed_in": "r²SCAN", "starting_structure": "a calculated one, made by putting other elements into a structure from the Materials Project or the Crystallography Open Database and relaxing it with the learned potential PET-OMat"}, "values": {"has_imaginary_modes": false, "highest_frequency_cm-1": 371, "optical_frequencies_at_gamma_cm-1": [24, 38, 56, 61, 85, 89, 124, 131, 148, 173, 201, 202, 207, 211, 232, 285, 304, 313, 337, 338, 343], "highest_longitudinal_frequency_at_gamma_cm-1": 371, "frequencies_at_zone_boundary_cm-1": {"q = (1, 0, 1/2)": [23, 39, 48, 51, 58, 64, 67, 88, 110, 122, 134, 138, 150, 183, 205, 208, 220, 233, 297, 308, 315, 340, 342, 357], "q = (1, 0, 0)": [26, 37, 47, 48, 49, 56, 70, 82, 116, 120, 131, 133, 155, 196, 197, 215, 227, 230, 291, 308, 319, 334, 350, 356], "q = (1/2, 1/2, 1/2)": [31, 37, 40, 44, 48, 51, 74, 86, 110, 120, 128, 146, 162, 194, 204, 214, 219, 230, 288, 305, 319, 335, 344, 349], "q = (1/2, 1/2, 0)": [32, 35, 44, 49, 59, 66, 78, 87, 106, 118, 126, 136, 158, 195, 204, 206, 219, 231, 294, 301, 324, 337, 346, 353], "q = (0, 0, 1/2)": [33, 35, 45, 48, 59, 63, 80, 90, 100, 110, 126, 139, 167, 184, 199, 218, 223, 232, 282, 316, 326, 338, 340, 348]}, "dispersion_cm-1": {"(ζ, 0, 0)": {"ζ = 0": [0, 0, 0, 24, 38, 56, 61, 85, 89, 124, 133, 148, 173, 201, 207, 210, 220, 234, 285, 304, 313, 337, 340, 367], "ζ = 1/4*": [14, 15, 25, 30, 39, 56, 61, 83, 89, 123, 133, 149, 170, 200, 205, 212, 221, 234, 286, 306, 312, 336, 342, 366], "ζ = 1/2*": [22, 27, 35, 42, 46, 55, 68, 83, 88, 123, 131, 151, 162, 197, 201, 214, 224, 232, 288, 310, 311, 335, 344, 362], "ζ = 3/4*": [25, 34, 45, 46, 48, 55, 71, 84, 100, 122, 130, 145, 156, 196, 198, 215, 226, 230, 291, 309, 317, 334, 348, 358], "ζ = 1": [26, 37, 47, 48, 49, 56, 70, 82, 116, 120, 131, 133, 155, 196, 197, 215, 227, 230, 291, 308, 319, 334, 350, 356]}, "(0, ζ, 0)": {"ζ = 0": [0, 0, 0, 24, 38, 56, 61, 85, 90, 125, 131, 148, 173, 202, 204, 211, 212, 232, 289, 304, 322, 338, 343, 360], "ζ = 1/4*": [24, 28, 36, 37, 47, 64, 66, 85, 88, 124, 128, 143, 168, 201, 203, 211, 213, 231, 290, 303, 323, 339, 344, 357], "ζ = 1/2*": [33, 41, 41, 48, 60, 68, 72, 88, 101, 123, 124, 133, 159, 199, 199, 214, 215, 231, 295, 300, 324, 337, 348, 351], "ζ = 3/4*": [31, 40, 46, 48, 54, 61, 72, 85, 112, 124, 129, 132, 155, 195, 198, 215, 221, 231, 294, 305, 320, 335, 350, 352], "ζ = 1": [26, 37, 47, 48, 49, 56, 70, 82, 116, 120, 131, 133, 155, 196, 197, 215, 227, 230, 291, 308, 319, 334, 350, 356]}, "(0, 0, ζ)": {"ζ = 0": [0, 0, 0, 24, 38, 56, 61, 85, 89, 124, 131, 149, 173, 201, 207, 211, 213, 237, 285, 313, 324, 337, 342, 346], "ζ = 1/8*": [14, 17, 27, 31, 41, 56, 61, 84, 89, 122, 130, 149, 173, 197, 206, 214, 215, 235, 285, 314, 324, 337, 342, 346], "ζ = 1/4*": [25, 27, 34, 45, 55, 57, 67, 81, 90, 118, 129, 147, 171, 190, 203, 216, 220, 233, 284, 315, 325, 337, 341, 347], "ζ = 3/8*": [31, 33, 40, 50, 57, 61, 80, 88, 90, 114, 127, 143, 168, 186, 201, 217, 223, 232, 283, 316, 326, 338, 341, 348], "ζ = 1/2": [33, 35, 45, 48, 59, 63, 80, 90, 100, 110, 126, 139, 167, 184, 199, 218, 223, 232, 282, 316, 326, 338, 340, 348]}}, "density_of_states": {"bin_width_cm-1": 20, "percent_of_modes": [0, 9, 14, 6, 6, 4, 8, 5, 2, 5, 10, 6, 0, 0, 4, 6, 7, 8, 0]}, "mean_frequency_cm-1": 170, "mean_frequency_by_element_cm-1": {"Ag": 69, "Ga": 173, "Te": 117, "S": 254}, "debye_temperature_of_the_mean_frequency_K": 327, "widest_gap_cm-1": 44, "branch_groups": [{"branches": 13, "range_cm-1": [0, 173], "kinetic_energy_percent": {"Ag": 44, "Ga": 27, "Te": 18, "S": 11}}, {"branches": 5, "range_cm-1": [183, 238], "kinetic_energy_percent": {"S": 57, "Ga": 25, "Te": 13}}, {"branches": 3, "range_cm-1": [282, 327], "kinetic_energy_percent": {"S": 75, "Ga": 24}}, {"branches": 3, "range_cm-1": [334, 371], "kinetic_energy_percent": {"S": 82, "Ga": 18}}], "zero_point_energy_meV_per_atom": 31.7, "vibrational_free_energy_meV_per_atom": {"50 K": 30, "100 K": 24, "200 K": 1, "298 K": -32, "600 K": -178, "1000 K": -431}, "vibrational_entropy_J_per_K_mol_atoms": {"50 K": 6.9, "100 K": 15.4, "200 K": 28.4, "298 K": 37.3, "600 K": 54.1, "1000 K": 66.7}, "isochoric_heat_capacity_J_per_K_mol_atoms": {"50 K": 9.2, "100 K": 15.6, "200 K": 21.4, "298 K": 23.2, "600 K": 24.5, "1000 K": 24.8}, "isochoric_specific_heat_at_298_K_J_per_g_K": 0.32, "mean_on_site_force_constant_N_per_m": {"Ag": 43, "Ga": 159, "Te": 133, "S": 136}, "rms_displacement_along_one_axis_at_298_K_Å": {"Ag": 0.176, "Ga": 0.109, "Te": 0.122, "S": 0.115}, "rms_displacement_along_one_axis_at_0_K_Å": {"Ag": 0.055, "Ga": 0.045, "Te": 0.041, "S": 0.053}, "rms_displacement_by_axis_at_298_K_Å": {"Ag": {"a": 0.174, "b": 0.192, "c": 0.155}, "Ga": {"a": 0.106, "b": 0.11, "c": 0.11}, "Te": {"a": 0.148, "b": 0.11, "c": 0.118}, "S": {"a": 0.114, "b": 0.113, "c": 0.113}}}, "ground_state": {"method": "r²SCAN", "program": "dft", "energy_above_hull_meV_per_atom": 25, "magnetic_order": "none"}, "notes_on_the_results": {"notes": ["For the interpolation, each force constant, apart from the dipoles' part, which is summed by Ewald's method, is shared among its pair's periodic images, with weights that fall as the seventh power of their distance, and the shares are then adjusted to meet Born and Huang's conditions of rotational invariance and zero stress. That leaves the modes at the superlattice's own wavevectors as they were calculated.", "The zone's boundary is listed only where a wave doubles the cell. The softest mode there has 56% of its kinetic energy on Ag and 29% on Te.", "The dispersion's lines are in the reciprocal axes of the conventional cell, and run from Γ up to the wave that doubles the primitive cell. A point with * is interpolated, which is least sure for the lowest branches, and can make a real mode imaginary, or an imaginary one real. At ζ = 0 the longitudinal modes have their shift for that direction."]}, "run_times": {"this_property": ["r²SCAN single point, 27 runs (8 atoms, 128 k-points): 22 to 28 s each on 4 vCPUs (AMD EPYC), summing to 11 min.", "r²SCAN single point, 87 runs (16 atoms, 64 k-points): 12 to 35 s each on 16 vCPUs, summing to 25 min.", "r²SCAN DFPT permittivity and Born charges with their ground state (8 atoms, 120 k-points, 8×8×8 k-mesh for the density and further k-points of its own for the field's response): 1.8 min on 16 vCPUs (AMD EPYC).", "phonopy, phonon spectrum and thermal properties from given force constants (8 atoms): 4 s on 4 vCPUs (Intel Xeon).", "phonopy, phonon spectrum and thermal properties from given force constants (8 atoms): 14 s on 1 vCPU (Intel Xeon).", "phonopy, phonon density of states from given force constants (8 atoms): 6 s on 1 vCPU (Intel Xeon).", "phonopy, phonon dispersion from given force constants (8 atoms): 1 s on 1 vCPU (Intel Xeon).", "Together these used 7.9 vCPU-hours."]}}